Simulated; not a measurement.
{"formula": "Cs2VSe2S", "space_group": "C2/m", "property": "effective masses", "method": {"name": "r²SCAN+rVV10 without spin–orbit coupling or phonons, as the bare bands' conductivity masses, averaged over each edge's carriers at 300 K", "program": "The DFT code and BoltzTraP2 26.3.1"}, "notes": ["A carrier's mass is the harmonic mean over directions.", "The distance to the next band is the least at one k-point, among the states within 0.1 eV of the edge.", "Values are capped at 50 mₑ. A heavier mass is only rough, and the interpolation's noise can make it far too light.", "Coordinates of k are in the reciprocal axes of the conventional cell."], "caution": "Some of these results are doubtful; see the notes after them.", "values": {"electron_mass_mₑ": 3.7, "electron_masses_by_direction_mₑ": {"at 22° from the normal to the ab plane": 2.0, "along [10−1]": 4.6, "along b": 12}, "electron_density_of_states_mass_mₑ": 3.7, "effective_density_of_conduction_states_at_300_K_per_cm3": 1.8e+20, "conduction_bottom_at": "Γ", "distance_to_the_next_conduction_band_eV": 0.42, "hole_mass_mₑ": 5.8, "hole_masses_by_direction_mₑ": {"along b": 2.1, "at 2° from c": 34, "at 2° from the normal to the bc plane": "over 50"}, "hole_density_of_states_mass_mₑ": 8.9, "effective_density_of_valence_states_at_300_K_per_cm3": 6.7e+20, "valence_top_at": "zone-boundary point k = (0.5, 0.5, −0.5)", "distance_to_the_next_valence_band_eV": 0.89}, "structure": {"cell": {"a": 14.086, "b": 7.332, "c": 10.199, "beta": 126.34}, "sites": [["Cs", "4i", 0.0805, 0, 0.348], ["Cs", "4i", 0.2837, 0, 0.179], ["V", "4i", 0.4006, 0, 0.8431], ["Se", "4i", 0.2142, 0, 0.7743], ["Se", "4i", 0.3996, 0, 0.6193], ["S", "4g", 0, 0.2596, 0]], "relaxed_in": "r²SCAN+rVV10", "starting_structure": "a calculated one from the Open Quantum Materials Database"}, "ground_state": {"method": "r²SCAN+rVV10", "program": "dft", "energy_above_hull_meV_per_atom": 9, "magnetic_order": "none"}, "notes_on_the_results": {"notes": ["Holes, whose edge lies at the zone-boundary point k = (0.5, 0.5, −0.5): 2.09 mₑ along b, 34.2 at 2° from c and 110 at 2° from the normal to the bc plane, with a harmonic mean of 5.79. Their density-of-states mass, with all bands and valleys, is 8.90 mₑ. At the edge's own wavevector, the next band lies 1.04 eV lower. Among the states within 0.1 eV of the edge, that vertical distance falls to about 0.89 eV.", "The gap of these bands, 0.91 eV, is well under HSE06's with spin–orbit coupling, 2.05, so their edges may be other states than the real ones, or have other shapes.", "The remaining notes are on the crystal's structure and ground state.", "At its size, the gap in r²SCAN+rVV10 is typically 20 to 40% too narrow, by our tests, and can be under half the real one."], "on_the_method": {"known_error": "We have no test on bands as narrow as its electrons' and holes', whose masses depend strongly on the functional, and whose real carriers often hop as small polarons."}}, "run_times": {"this_property": ["r²SCAN+rVV10 single point with band energies, 5 runs (12 atoms, 60 k-points): from 16 s (bands at 26 k-points) to 68 s (bands at 320 k-points) on 16 vCPUs (Intel Xeon), summing to 3.1 min.", "BoltzTraP2, band interpolation and Boltzmann transport (12 atoms, 4 bands, 261 irreducible k-points): 4 s on 4 vCPUs (AMD EPYC).", "Together these used 50 vCPU-minutes."]}}